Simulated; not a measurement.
{"formula": "Pd6Cu5Ga", "space_group": "Cmmm", "property": "electric field gradients and quadrupole couplings", "method": {"name": "r²SCAN", "program": "dft", "known_error": "In our tests on 74 crystals, 83 quadrupole couplings of various elements lay typically 10% from the measured ones, and within 25% four times in five, though small ones can be far off."}, "caution": "Some of these results are doubtful; see the notes after them.", "structure": {"cell": {"a": 4.228, "b": 12.676, "c": 5.974}, "sites": [["Pd", "4k", 0, 0, 0.2539], ["Pd", "8n", 0, 0.3353, 0.25], ["Cu", "2b", 0.5, 0, 0], ["Cu", "4i", 0, 0.1671, 0], ["Cu", "4j", 0, 0.1711, 0.5], ["Ga", "2c", 0.5, 0, 0.5]], "relaxed_in": "r²SCAN", "starting_structure": "a calculated one from the Open Quantum Materials Database"}, "values": {"sites": null}, "ground_state": {"method": "r²SCAN", "program": "dft", "energy_above_hull_meV_per_atom": 0, "magnetic_order": "none"}, "notes_on_the_results": {"notes": ["The gradients are for atoms at rest. Vzz is the tensor's principal value of largest size, in 10²¹ V/m², and η its asymmetry. C_Q is the size of eQVzz/h, for ⁶³Cu, which has spin 3/2 and Q = −220 mb (Stone, IAEA, INDC(NDS)-0833, 2021). A site's number counts its element's sites in the structure's order. None is given as a value, since a gradient at Cu didn't settle.", "At Cu1, Vzz = +1.08 along c and η = 0.70, so ⁶³Cu has C_Q = 5.75 MHz and its NQR line at 3.10 MHz. A coarser mesh of k-points changes it by 13%.", "The gradient at Cu2 didn't settle, since its Vzz of about −0.21 changes by 0.08 on a coarser mesh of k-points.", "At Cu3, Vzz = −0.47 along c and η = 0.02, so ⁶³Cu has C_Q = 2.50 MHz and its NQR line at 1.25 MHz. A coarser mesh of k-points changes it by 20%.", "By Löwdin's projections, Cu1's d orbitals hold 9.78 electrons, and dxy + dx²−y² − (dxz + dyz)/2 − dz² is +0.02, with z along the axis of Vzz; Cu3's d orbitals hold 9.77 electrons, and dxy + dx²−y² − (dxz + dyz)/2 − dz² is −0.01, with z along the axis of Vzz. These counts move charge from anions to cations, so they compare only between sites with like neighbours, and to about 0.03 electron. A positive imbalance makes Vzz more positive, but uneven p orbitals, which aren't counted, often outweigh it.", "Vzz at other sites: Pd1 −2.61, Pd2 +2.51, Ga +0.24. Vzz at Ga is unsure, since it changes much with the k-points.", "At another element's site that isn't called unsure, a coarser mesh of k-points may change the gradient by up to a quarter, or by 0.04 × 10²¹ V/m² where it is small."]}, "run_times": {"this_property": ["r²SCAN single point with electric field gradients (12 atoms, 1,152 k-points): 26 s on 16 vCPUs (AMD EPYC).", "r²SCAN single point with electric field gradients (12 atoms, 540 k-points): 44 s on 4 vCPUs (AMD EPYC).", "r²SCAN single point (12 atoms, 540 k-points): 76 s on 4 vCPUs (AMD EPYC).", "Together these used 15 vCPU-minutes."]}}